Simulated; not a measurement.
{"formula": "SbAsS3", "space_group": "Pnma", "property": "refractive index and optical absorption", "method": {"name": "r²SCAN+rVV10 by independent particles, moved to HSE06's gap, without excitons, local fields, phonons or spin–orbit coupling", "program": "dft", "known_error": "In our tests on 54 crystals with direct gaps over 1.2 eV, it missed the refractive index measured below the gap by 3% on average, while Abbe numbers were about a quarter too high, and absorption near the edge was often only half the measured."}, "notes": ["Local fields would lower the index and the absorption most for light polarised perpendicular to its chains. If p, d or f levels of Sb form a band edge, spin–orbit coupling mixes them, which can brighten a weak or forbidden transition, though not one that parity forbids, and can shrink the spread between polarisations.", "The onsets share the error of HSE06's gap. In our tests on 150 semiconductors to which it gave 1 to 4 eV, HSE06 missed the measured gap by 0.3 eV on average, and was up to about 1 eV too narrow in ionic ones.", "The remaining notes are on the crystal's structure and ground state.", "The gap in r²SCAN+rVV10 is typically 20 to 30% too narrow, by our tests."], "caution": "Some of these results are doubtful; see the notes after them.", "values": {"refractive_index_at_long_wavelengths": 3.4, "electronic_permittivity": 11.6, "refractive_index_at_589_nm": 4.32, "refractive_index_at_589_nm_by_polarisation": {"along a": 4.77, "along b": 4.5, "along c": 3.6}, "birefringence_at_long_wavelengths": 0.616, "birefringence_at_589_nm": 1.168, "abbe_number": null, "onset_of_direct_absorption_at_1_per_μm_eV": 2.05, "onset_above_band_gap_eV": 0.14, "onset_of_direct_absorption_at_10_per_μm_eV": 2.35, "direct_absorption_at_589_nm_per_μm": 3.5, "efficiency_of_an_ideal_solar_cell_0.5_μm_thick_by_direct_absorption_percent": 20.0}, "structure": {"cell": {"a": 11.289, "b": 3.71, "c": 11.301}, "sites": [["Sb", "4c", 0.175, 0.25, 0.025], ["As", "4c", 0.0451, 0.25, 0.6256], ["S", "4c", 0.1185, 0.25, 0.4399], ["S", "4c", 0.3207, 0.25, 0.196], ["S", "4c", 0.4353, 0.25, 0.6268]], "relaxed_in": "r²SCAN+rVV10", "starting_structure": "a calculated one from the Alexandria database"}, "ground_state": {"method": "r²SCAN+rVV10", "program": "dft", "energy_above_hull_meV_per_atom": 36, "magnetic_order": "none"}, "notes_on_the_results": {"notes": ["Every transition is moved up by 0.37 eV, which makes the least direct gap 2.02 eV, as in HSE06. The band gap in HSE06 is 1.90 eV, and without phonons nothing is absorbed between the two.", "The transition across r²SCAN+rVV10's least direct gap, at Γ, is forbidden or nearly so: its Kane energy 2|p|²/m is under 0.01 eV. The first transition at that point whose mean Kane energy is 1 eV or more lies 0.04 eV higher.", "Some polarisation reaches 1 per μm at 2.03 eV, and at 2.27 eV all of them do, a spread of 0.24 eV. By axis, it is first reached at 2.03 eV along a, 2.27 eV along b and 2.08 eV along c.", "Up to 9 eV, the mean ε₂, smoothed, has a peak of 22 at 3.9 eV.", "Light of 589 nm lies above the direct gap, so the index there is the real part of a complex one, which we haven't tested and which can change fast with the wavelength. The mean index rises by 0.6732 from 656 to 486 nm, for an Abbe number of 4.9, which doesn't count, since the crystal absorbs at or near those wavelengths.", "Sunlight (AM1.5G) offers 16.9 mA/cm² above the band gap of 1.90 eV, of which a film 500 nm thick on a mirror, with no reflection at its front, absorbs 13.6 by direct transitions. With only the radiative loss of a perfect absorber with that gap, a film's efficiency would be 20.0%."]}, "run_times": {"this_property": ["HSE06 single point with band energies (20 atoms, 32 k-points, bands at 4 k-points): 33 s on 32 vCPUs (AMD EPYC).", "r²SCAN+rVV10 single point with independent-particle optics, 2 runs (20 atoms, 32 k-points): 30 s (1 k-point for the optics, 35 empty bands) and 11 min (88 empty bands) on 4 vCPUs (AMD EPYC).", "Together these used 65 vCPU-minutes."]}}